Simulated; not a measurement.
{"material": "amorphous SiO₂/largely crystalline HfO₂ with an oxide layer of 50% Ga and 50% Yb", "family": "dipole layers between amorphous silica and largely crystalline hafnia", "design": {"dopant": "Ga", "codopant": "Yb", "share": 50}, "added_cations_1e14_per_cm2": {"Ga": 3.63, "Yb": 3.63}, "method": "Learned potentials made this structure. NEP89 quenched the two films, and PET-MAD relaxed them, and then, with every mass set to 25 u, melted the middle of the stack at 5000 K, held it at 3200 K for 4.5 ps, cooled it to 1400 K in 9 ps and then to 100 K, and relaxed it. r²SCAN in VASP at 420 eV (PAW, Γ point, dipole correction) then relaxed it for up to 12 steps, towards 0.12 eV/Å. Atoms tagged 0 stayed where the potentials put them, and those tagged 2 moved as one body. A threshold shift is the vacuum step of a blank, which is the same stack with a layer of HfO₂, less this stack's. The learned potential is poor for open 4f shells, so it melted Lu in place of Yb, and only the DFT relaxation tells the two apart. There Yb is trivalent, with its 4f electrons held in the core, so their levels are left out of the gap. Our DFT code has no PAW file of Eu, Gd or Yb with 4f in the core, so VASP calculated these cells. The undoped ones are our DFT code's.", "check_against_measurements": "This method missed its check: for six elements, differences between mean shifts were 0.32 V off, where 0.25 was allowed and predicting no change gives 0.44. That supports a large change's direction, and not its size. The other quantities are unchecked. No measured shift was compared for Ga. No measured shift was compared for Yb.", "limits": "There is no silicon channel, gate metal or fixed charge, and the layer was put at the interface by hand. The potentials have no explicit long-range electrostatics. PET-MAD's energies favour large dipoles more than r²SCAN's do, so it probably exaggerates differences between layers. The slab's free faces can set its gap. The melt's height is fixed by an assumed volume for each oxide, which the added thickness mostly repeats.", "note": "This is one small glass. Its step scatters from glass to glass by 0.6 to 1.2 V, depending on the layer, so only the mean of many is a prediction. A state's shares are of its weight inside VASP's PAW spheres, and another division would give other shares.", "zero_of_the_shifts": "The blank only adds HfO₂ to HfO₂, which should shift nothing, yet its vacuum step lies 0.26 ± 0.05 V from that of the stack with no layer, for an unknown cause. So the zero of these shifts is unsure by about that much, and those from the blank were mostly more negative than the measured ones.", "threshold_shift_of_all_cells_V": {"mean": 0.029, "standard_error": 0.077, "cells": 128, "mean_from_the_stack_with_no_layer": 0.294}, "r2SCAN": {"vacuum_step_hafnia_less_silica_eV": -2.363, "slab_gap_eV": 3.752, "highest_filled_state_shares": {"Si": 0.01, "O": 0.98, "Hf": 0.0, "Yb": 0.0, "Ga": 0.01}, "lowest_empty_state_shares": {"Si": 0.0, "O": 0.14, "Hf": 0.86, "Yb": 0.0, "Ga": 0.0}, "threshold_shift_V": 0.967, "largest_force_left_eV_per_angstrom": 0.417, "dopants": {"Ga": {"effective_coordination_number": 3.97, "oxygen_bond_angstrom": 1.888, "share_of_its_oxygens_on_Si": 0.4, "share_of_its_oxygens_on_Hf": 0.4}, "Yb": {"effective_coordination_number": 4.92, "oxygen_bond_angstrom": 2.164, "share_of_its_oxygens_on_Si": 0.47, "share_of_its_oxygens_on_Hf": 0.47}}, "Si_O_Si_bridges": 42, "oxygens_on_one_Si": 12, "O_O_bonds": 0}, "structure_from_the_learned_potentials": {"cell_angstrom": [10.5, 10.5, 29.0], "elements": "Si O O Si O O O O O O O O O O Si O O O O Si O Si O Si O O O Si O O Si O Si Si O O O O O Si O O Si Si Si Si Si O O O O O O Si Si O O O Si Si Si Si O O O O O O Si Si O O O O Hf O O Hf Hf O O Hf O O O O O Hf Hf O O Hf Hf O O Hf O O O O O Hf O O O Hf Hf Hf O O Hf O O O Hf O O O O O O O O Hf O Hf Hf Hf Hf O O O O O O O O Hf Hf Hf Hf O O O Yb O O O Yb O O O Ga Yb O Yb Ga O Ga O O O Ga O", "tags": "10011111001101001000000010101101100110010001010000011001001111001111100122122122222111111222112121112121222112121222112211221121211122121222111111111111111111111111", "positions_angstrom": [[5.414, 5.902, 10.02], [6.033, 1.217, 6.489], [3.886, 8.082, 8.805], [1.515, 4.75, 12.73], [1.422, 0.872, 11.9], [3.009, 7.282, 14.773], [10.043, 0.417, 10.011], [7.448, 2.087, 11.641], [4.447, 2.524, 8.216], [1.002, 2.716, 5.453], [0.559, 4.75, 18.211], [2.122, 4.461, 14.195], [8.086, 0.843, 8.175], [1.883, 7.828, 10.157], [3.244, 1.565, 8.746], [6.092, 9.52, 8.022], [1.927, 6.197, 12.177], [9.304, 9.105, 8.224], [6.905, 5.936, 6.218], [1.547, 9.244, 6.056], [5.449, 5.414, 8.468], [9.769, 4.477, 8.685], [0.288, 3.91, 7.585], [2.596, 6.413, 6.179], [3.567, 1.877, 12.985], [10.462, 9.365, 5.777], [7.882, 9.503, 10.329], [6.982, 0.121, 7.192], [3.398, 3.407, 19.106], [3.836, 6.084, 10.369], [2.14, 1.703, 6.067], [9.394, 7.085, 11.85], [6.59, 8.647, 10.876], [4.805, 9.402, 8.993], [7.857, 9.764, 6.123], [8.803, 3.305, 9.385], [5.29, 9.566, 10.517], [8.753, 5.523, 7.995], [1.642, 5.239, 5.581], [2.55, 2.022, 11.782], [5.622, 3.816, 6.317], [9.032, 7.354, 6.16], [8.516, 5.862, 6.431], [7.119, 1.899, 13.264], [4.952, 2.414, 6.665], [10.354, 0.885, 11.562], [9.152, 8.893, 6.589], [4.192, 6.049, 6.16], [2.104, 0.169, 5.515], [2.278, 7.878, 5.474], [9.487, 4.816, 5.57], [3.058, 1.911, 10.264], [9.566, 0.0, 12.603], [5.515, 5.344, 6.832], [2.284, 7.912, 8.557], [6.327, 7.264, 10.051], [2.138, 6.531, 7.734], [2.01, 1.713, 7.703], [8.809, 10.26, 9.228], [2.892, 7.049, 11.228], [9.666, 5.574, 11.543], [8.581, 3.061, 10.986], [3.814, 0.082, 8.583], [1.738, 9.137, 7.66], [10.334, 5.228, 10.058], [9.96, 2.464, 11.564], [5.919, 4.891, 11.154], [2.035, 3.578, 11.784], [4.315, 7.18, 13.806], [0.465, 4.179, 5.995], [3.65, 2.209, 5.718], [6.83, 8.368, 12.415], [7.304, 10.145, 23.481], [2.057, 3.134, 23.498], [7.433, 8.209, 19.324], [2.057, 10.138, 23.486], [4.5, 6.631, 23.547], [2.419, 8.488, 19.544], [5.929, 3.134, 22.007], [9.744, 3.138, 23.544], [7.304, 3.141, 23.474], [0.684, 10.139, 22.015], [9.746, 6.641, 23.538], [1.057, 3.055, 19.955], [3.619, 8.392, 17.638], [9.062, 8.583, 18.171], [6.074, 3.164, 13.513], [7.322, 4.892, 19.227], [4.666, 6.651, 18.24], [2.056, 6.641, 23.497], [4.5, 3.129, 23.542], [0.686, 3.14, 22.024], [2.162, 5.017, 19.466], [6.195, 3.233, 19.892], [10.069, 4.889, 21.729], [2.66, 1.547, 19.494], [2.093, 8.386, 21.535], [0.956, 10.054, 19.849], [6.489, 10.103, 19.425], [8.031, 8.655, 15.013], [7.341, 8.388, 21.53], [10.076, 6.621, 18.189], [10.067, 8.39, 21.723], [0.84, 6.609, 19.927], [2.096, 4.891, 21.542], [8.599, 8.389, 23.112], [3.348, 1.381, 23.12], [7.129, 1.701, 18.955], [0.54, 6.567, 16.239], [7.342, 4.896, 21.526], [10.267, 2.763, 18.356], [4.5, 10.131, 23.545], [7.122, 2.764, 17.182], [9.746, 10.139, 23.538], [8.596, 1.389, 23.109], [7.34, 1.39, 21.523], [5.773, 10.31, 16.453], [6.08, 6.622, 19.874], [10.068, 1.392, 21.725], [4.813, 1.382, 21.723], [0.902, 9.678, 16.15], [2.927, 5.722, 17.566], [4.818, 4.885, 21.732], [3.348, 8.381, 23.12], [3.453, 6.711, 19.843], [1.946, 8.01, 16.247], [8.596, 4.889, 23.112], [0.058, 10.067, 17.934], [5.93, 10.135, 22.012], [8.632, 3.323, 19.346], [5.648, 4.912, 17.849], [9.112, 0.99, 18.327], [2.092, 1.394, 21.535], [4.816, 8.383, 21.729], [1.318, 1.366, 18.007], [7.306, 6.64, 23.491], [8.603, 6.486, 19.61], [0.687, 6.64, 22.02], [5.935, 6.635, 22.017], [3.352, 4.882, 23.125], [8.25, 3.661, 15.76], [4.942, 1.542, 18.394], [3.581, 10.174, 19.425], [10.134, 3.309, 16.38], [7.221, 6.933, 15.8], [7.528, 5.216, 14.529], [6.548, 0.459, 13.639], [8.301, 2.358, 14.3], [4.066, 3.472, 14.157], [8.329, 4.567, 11.65], [4.851, 5.616, 13.674], [3.623, 3.358, 16.207], [4.697, 3.27, 17.677], [8.783, 8.691, 12.998], [8.383, 5.52, 17.24], [1.616, 4.606, 16.208], [6.387, 9.65, 14.891], [10.43, 4.886, 12.824], [6.536, 4.898, 12.87], [5.481, 7.938, 14.693], [6.346, 7.728, 17.663], [3.857, 7.807, 12.349], [4.954, 10.134, 18.024], [1.052, 8.184, 18.13]]}, "structure_after_r2SCAN": {"cell_angstrom": [10.5, 10.5, 29.0], "elements": "Si O O Si O O O O O O O O O O Si O O O O Si O Si O Si O O O Si O O Si O Si Si O O O O O Si O O Si Si Si Si Si O O O O O O Si Si O O O Si Si Si Si O O O O O O Si Si O O O O Hf O O Hf Hf O O Hf O O O O O Hf Hf O O Hf Hf O O Hf O O O O O Hf O O O Hf Hf Hf O O Hf O O O Hf O O O O O O O O Hf O Hf Hf Hf Hf O O O O O O O O Hf Hf Hf Hf O O O Yb O O O Yb O O O Ga Yb O Yb Ga O Ga O O O Ga O", "tags": "10011111001101001000000010101101100110010001010000011001001111001111100122122122222111111222112121112121222112121222112211221121211122121222111111111111111111111111", "positions_angstrom": [[5.362, 5.936, 9.978], [6.033, 1.217, 6.489], [3.886, 8.082, 8.805], [1.477, 4.752, 12.598], [1.392, 0.993, 11.919], [2.835, 7.412, 14.697], [10.022, 0.435, 10.029], [7.315, 2.208, 11.489], [4.447, 2.524, 8.216], [1.002, 2.716, 5.453], [0.627, 5.666, 17.752], [2.182, 4.528, 14.019], [8.086, 0.843, 8.175], [1.832, 7.901, 10.133], [3.244, 1.565, 8.746], [6.092, 9.52, 8.022], [1.841, 6.223, 12.072], [9.304, 9.105, 8.224], [6.905, 5.936, 6.218], [1.547, 9.244, 6.056], [5.449, 5.414, 8.468], [9.769, 4.477, 8.685], [0.288, 3.91, 7.585], [2.596, 6.413, 6.179], [3.562, 2.07, 12.992], [10.462, 9.365, 5.777], [7.903, 9.475, 10.391], [6.982, 0.121, 7.192], [3.485, 4.299, 18.934], [3.799, 6.143, 10.373], [2.14, 1.703, 6.067], [9.404, 7.145, 11.784], [6.569, 8.609, 10.848], [4.805, 9.402, 8.993], [7.857, 9.764, 6.123], [8.786, 3.31, 9.324], [5.294, 9.558, 10.519], [8.753, 5.523, 7.995], [1.642, 5.239, 5.581], [2.561, 2.097, 11.764], [5.622, 3.816, 6.317], [9.032, 7.354, 6.16], [8.516, 5.862, 6.431], [7.09, 2.003, 13.112], [4.952, 2.414, 6.665], [10.324, 0.947, 11.565], [9.152, 8.893, 6.589], [4.192, 6.049, 6.16], [2.104, 0.169, 5.515], [2.278, 7.878, 5.474], [9.487, 4.816, 5.57], [3.123, 1.873, 10.282], [9.581, 0.043, 12.621], [5.515, 5.344, 6.832], [2.284, 7.912, 8.557], [6.318, 7.264, 9.975], [2.138, 6.531, 7.734], [2.01, 1.713, 7.703], [8.803, 10.254, 9.238], [2.824, 7.113, 11.185], [9.646, 5.628, 11.489], [8.518, 3.126, 10.907], [3.814, 0.082, 8.583], [1.738, 9.137, 7.66], [10.348, 5.225, 10.045], [9.854, 2.505, 11.557], [5.829, 4.921, 11.131], [1.932, 3.603, 11.603], [4.205, 7.374, 13.776], [0.465, 4.179, 5.995], [3.65, 2.209, 5.718], [6.738, 8.203, 12.378], [7.358, 11.092, 23.057], [2.11, 4.081, 23.074], [7.484, 9.133, 18.906], [2.11, 11.086, 23.062], [4.553, 7.578, 23.124], [2.438, 9.373, 19.122], [5.982, 4.081, 21.583], [9.797, 4.085, 23.12], [7.357, 4.089, 23.051], [0.737, 11.087, 21.591], [9.799, 7.588, 23.114], [1.079, 3.997, 19.541], [3.559, 9.172, 17.235], [9.129, 9.544, 17.833], [6.225, 3.387, 13.578], [7.451, 5.863, 18.886], [4.699, 7.573, 17.893], [2.11, 7.588, 23.073], [4.553, 4.076, 23.118], [0.739, 4.088, 21.6], [2.191, 5.909, 19.057], [6.24, 4.228, 19.442], [10.122, 5.836, 21.305], [2.661, 2.459, 19.091], [2.146, 9.334, 21.111], [1.008, 10.983, 19.44], [6.553, 11.027, 19.08], [7.864, 8.885, 14.876], [7.394, 9.336, 21.106], [10.087, 7.552, 17.814], [10.12, 9.337, 21.299], [0.907, 7.546, 19.5], [2.149, 5.839, 21.118], [8.652, 9.336, 22.688], [3.402, 2.329, 22.696], [7.237, 2.63, 18.612], [0.507, 7.524, 15.893], [7.396, 5.844, 21.102], [10.298, 3.71, 17.914], [4.553, 11.079, 23.121], [7.225, 3.482, 16.763], [9.799, 11.086, 23.114], [8.649, 2.336, 22.685], [7.393, 2.337, 21.099], [5.543, 11.054, 16.006], [6.128, 7.538, 19.489], [10.121, 2.34, 21.301], [4.866, 2.33, 21.299], [0.973, 10.604, 15.758], [3.056, 6.489, 17.302], [4.871, 5.832, 21.308], [3.402, 9.328, 22.696], [3.495, 7.644, 19.486], [1.936, 8.91, 15.866], [8.649, 5.836, 22.688], [0.1, 11.009, 17.531], [5.983, 11.082, 21.588], [8.684, 4.236, 18.972], [5.796, 5.889, 17.382], [9.164, 1.904, 17.954], [2.146, 2.341, 21.111], [4.869, 9.33, 21.306], [1.328, 2.299, 17.622], [7.359, 7.588, 23.067], [8.679, 7.481, 19.318], [0.74, 7.587, 21.596], [5.988, 7.582, 21.593], [3.405, 5.83, 22.701], [8.316, 3.895, 15.179], [5.101, 2.459, 18.083], [3.588, 11.079, 18.97], [10.11, 4.1, 15.962], [7.046, 7.147, 15.633], [7.629, 5.578, 14.264], [6.465, 0.567, 13.377], [8.403, 2.323, 14.055], [4.137, 3.648, 14.17], [8.287, 4.651, 11.559], [4.882, 5.86, 13.721], [3.662, 4.142, 16.117], [4.802, 4.242, 17.53], [8.698, 8.748, 12.89], [8.447, 6.436, 17.076], [1.771, 5.63, 15.765], [6.286, 9.93, 14.79], [10.389, 4.913, 12.784], [6.555, 5.147, 12.75], [5.223, 8.284, 14.695], [6.374, 8.639, 17.308], [3.728, 7.924, 12.307], [5.032, 11.116, 17.704], [1.079, 9.118, 17.7]]}, "run_times": ["melt and quench of 2 cells with the learned potential PET-MAD, 64 runs (164 atoms): 2,583 to 5,877 s each on 4 vCPUs (AMD EPYC, Intel Xeon).", "r²SCAN relaxation in VASP, 128 runs (164 atoms): 961 to 6,635 s each on 16 vCPUs (AMD EPYC, Intel Xeon).", "HSE06 single point in VASP, 4 runs (164 atoms): 1,147 to 1,885 s each on 16 vCPUs (AMD EPYC, Intel Xeon)."]}